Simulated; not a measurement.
{"formula": "NiGa2GeO6", "space_group": "C2/c", "property": "orbital make-up of the electronic states", "method": {"name": "r²SCAN+U (U = 2.4 eV on Ni), with Löwdin's projections of the states", "program": "our DFT code", "known_error": "In our tests on eleven compounds of Cr to Ni, VASP's U, which acts on other orbitals than our DFT code's, gave the d states 1 to 9 points more of the valence edge, in one made the lowest empty state another band's, and moved the d states' centre up by up to 0.4 eV and the anion's p down by up to 0.6 in the five where those were compared, while another choice of orbitals often changes a share by 10 to 60% of itself."}, "notes": ["Our DFT code projects the states on free atoms' orbitals, made orthogonal by Löwdin's method, and our own script averages over energy, so counts and shares are approximate.", "A shell's centre is the mean energy of the middle 80% of its filled states, over all its element's atoms, and its marks are the means around their 10% and 90% points. Its count includes its share of the bonds, so a formally empty shell has one too.", "What a shell has below the lowest energy that is counted, as in the 2s bands of N, O and F, is left out, so its count can be short.", "Energies are from the valence-band top, and states are counted down to −12 eV, or −17 for Ga 4s and Ge 4s. A shell may have gaps between its marks, so its centre is a mean and needn't be a level. Weight in a distant band can pull a mark far out, and the centre too.", "The U lowers the filled states of the shell that it acts on and raises the empty ones, so these figures depend on its size.", "The shares of the highest filled and the lowest empty state are means over any states that are degenerate with them. Those within 0.3 eV can differ, since a flatter band nearby can outweigh that state.", "The remaining notes are on the crystal's structure and ground state.", "In our tests on oxides of divalent Mn or Ni, the gap in r²SCAN with a U was mostly too narrow, by up to 1.8 eV.", "r²SCAN+U can choose the wrong magnetic order, or give one to a crystal that really has none."], "caution": "Some of these results are doubtful; see the notes after them.", "values": {"filled_shells": {"Ni 3d": {"electrons_per_atom": 8.2, "centre_eV": -2.22, "lower_mark_eV": -5.0, "upper_mark_eV": -0.5}, "Ga 4s": {"electrons_per_atom": 0.5, "centre_eV": -6.39, "lower_mark_eV": -8.2, "upper_mark_eV": -3.7}, "Ga 4p": {"electrons_per_atom": 0.8, "centre_eV": -4.26, "lower_mark_eV": -6.5, "upper_mark_eV": -2.2}, "Ge 4s": {"electrons_per_atom": 0.6, "centre_eV": -8.14, "lower_mark_eV": -9.6, "upper_mark_eV": -5.3}, "Ge 4p": {"electrons_per_atom": 0.9, "centre_eV": -5.15, "lower_mark_eV": -6.8, "upper_mark_eV": -2.9}, "O 2p": {"electrons_per_atom": 5.0, "centre_eV": -3.19, "lower_mark_eV": -6.4, "upper_mark_eV": -0.9}}, "shares_within_0.3_eV_of_the_valence_band_top_percent": {"O 2p": 70, "Ni 3d": 25, "Ga 4p": 1, "the rest": 3}, "shares_within_0.3_eV_of_the_conduction_band_bottom_percent": {"Ga 4s": 34, "Ge 4s": 14, "O 2p": 9, "Ga 4p": 2, "Ge 4p": 1, "the rest": 40}, "shares_of_the_highest_filled_state_percent": {"O 2p": 72, "Ni 3d": 24, "Ga 4p": 1, "the rest": 2}, "shares_of_the_lowest_empty_state_percent": {"Ga 4s": 36, "Ge 4s": 14, "O 2p": 6, "the rest": 43}}, "structure": {"cell": {"a": 9.361, "b": 8.756, "c": 5.116, "beta": 98.01}, "sites": [["Ni", "4e", 0, 0.0858, 0.25], ["Ga", "8f", 0.1879, 0.4022, 0.2951], ["Ge", "4e", 0, 0.7361, 0.25], ["O", "8f", 0.106, 0.252, 0.082], ["O", "8f", 0.1136, 0.1006, 0.6285], ["O", "8f", 0.1284, 0.4129, 0.6298]], "relaxed_in": "r²SCAN+U (U = 2.4 eV on Ni)", "starting_structure": "a calculated one from the Alexandria database"}, "ground_state": {"method": "r²SCAN+U", "program": "our DFT code", "energy_above_hull_meV_per_atom": 30, "magnetic_order": "antiferromagnetic"}, "notes_on_the_results": {"notes": ["The rest of the states lies in shells that aren't named, such as most elements' outer s, or in no orbital, as between the atoms. At the conduction-band bottom it is so large that the named shells are a poor description. Most metals' empty p shells aren't projected on, so their neighbours' counts and shares take in part of that weight."]}, "run_times": {"this_property": ["Our DFT code, r²SCAN+U single point with density of states (40 atoms, 45 k-points, 462-point k-mesh for the density of states, spin-polarised): 6.7 min on 16 vCPUs (AMD EPYC)."]}}